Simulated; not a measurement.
{"material": "amorphous Ta₀.₇Ga₀.₃O₂.₂ on Si", "family": "amorphous insulators on silicon, germanium and other cubic channels", "design": {"channel": "Si", "host": "Ta", "guest": "Ga", "share": 0.3, "nitrogen": 0}, "what": "one periodic stack of amorphous Ta₀.₇Ga₀.₃O₂.₂ and Si(001), with two interfaces", "formula": "Ga11Ta25O95Si88", "method": "A stack is periodic, with two abrupt interfaces on Si(001), and has no native oxide, interlayer, hydrogen or fixed charge. The insulator has just enough extra anions to take the electrons of the faces' cut bonds. The insulator was melted and quenched between the faces by the learned potential PET-MAD, with every mass set to 25 u, under restraints that keep the channel whole, its back bonds free of anions, the anions apart and the film unpolarised. Then r²SCAN relaxed it for up to about eight steps at one k-point, with the channel's inner planes held, and lined up the two sides by the potentials at their atoms. The insulator's edges are medians over 6 cells of the glass alone, which PET-MAD quenched and r²SCAN relaxed. They are from PBE0 with 1/ε∞ of exact exchange, in one snapshot of PET-MAD's zero-point and 300 K vibrations. The channel's edges are HSE06's at r²SCAN's lattice, with the valence edge raised as spin–orbit coupling raises r²SCAN's. The code is our DFT code, but for the channel's lattice and spin–orbit shift and the glass's ε∞, which are VASP's.", "check_against_measurements": {"summary": "This method failed its check, against internal photoemission from one group on 12 channels and photoemission from seven groups on silicon. Between channels, a change in the insulator's conduction edge over the channel's valence edge was 0.68 eV off (root mean square), where 0.5 was allowed and predicting no change gives 0.70. A change of insulator was 0.69 eV off for electrons, against 0.64, and 0.87 for holes, against 0.92. Without silica, both were about twice as far off as predicting no change. Against internal photoemission, the conduction edges of insulators other than silica lay 0.5 eV too low on silicon, on average, and 0.5 eV too high on germanium. Barriers for holes were 0.7 eV too high on average, and Al₂O₃'s and HfO₂'s on silicon 0.9 to 2.3 eV too high. Nine of the alloy channels weren't compared, SiGe among them. The channel's gap, which the barrier for electrons subtracts, is unchecked, as are the density, the permittivity and the bonds.", "properties": {}}, "caveats": ["The potential feels no long-range field, and it sets where the ions near the interface end up, and so the interface's dipole. Melting eight pairs again in r²SCAN moved their mean barriers by up to 0.7 eV, and the standard errors leave that out.", "A stack has a gap if r²SCAN gives it over 0.3 eV at its one k-point. The others are averaged in, and the mean is unsound if they are the majority.", "By our own rule, a cell is partly crystallised if its cations' strongest Bragg peak is over half a perfect crystal's. Glassy ones have 0.15 to 0.4 of it, and some lie between.", "The hybrid's gaps of these glasses can miss those of real films by about 2 eV either way. Silica's is 9.9 eV against a measured 8.9 (Afanas'ev and Stesmans, 2000)."], "against_photoemission": "This very pair wasn't compared. In the check's Ta₂O₅ on Si, the barrier for holes is 0.53 eV above one group's measured value. This design may miss by another amount.", "this_stack": {"electron_barrier_ev": 1.22, "hole_barrier_ev": 3.716, "r2scan_gap_at_one_k_point_ev": 1.28}, "mean_of_all_stacks": {"electron_barrier_ev": 0.828, "hole_barrier_ev": 4.109, "percent_with_a_gap": 90.0}, "partly_crystallised": false, "strongest_bragg_peak_of_the_cations": 0.295, "mean_atom_of_the_channel_faces": {"bonds_to_insulator_anions": 2.0, "bonds_to_insulator_cations": 0.0, "bonds_along_the_face": 0.0, "share_with_under_four_bonds": 0.0}, "largest_force_left_ev_angstrom": 0.028, "quench_ps": 13.8, "structure_from_learned_potential": {"lattice_angstrom": [[10.88, 0.0, 0.0], [0.0, 10.88, 0.0], [0.0, 0.0, 30.832]], "sites_fractional": [["Si", 0.0159, 0.0323, 0.4472], ["Si", 0.2381, 0.2248, 0.442], ["Si", 0.0246, 0.5167, 0.4409], ["Si", 0.2192, 0.7339, 0.4346], ["Si", 0.5342, 0.0297, 0.443], ["Si", 0.7217, 0.2506, 0.4391], ["Si", 0.5143, 0.5217, 0.4352], ["Si", 0.7386, 0.707, 0.4517], ["Si", 0.1332, 0.3728, 0.3988], ["Si", 0.3792, 0.1186, 0.3982], ["Si", 0.1124, 0.8856, 0.3983], ["Si", 0.3704, 0.6305, 0.394], ["Si", 0.6169, 0.3782, 0.392], ["Si", 0.8735, 0.1345, 0.4008], ["Si", 0.641, 0.8728, 0.405], ["Si", 0.873, 0.6166, 0.3995], ["Si", 0.0007, 0.2527, 0.3545], ["Si", 0.2489, 0.9981, 0.3538], ["Si", 0.9942, 0.7503, 0.3547], ["Si", 0.251, 0.4983, 0.3521], ["Si", 0.4943, 0.2468, 0.3518], ["Si", 0.7546, 0.0003, 0.356], ["Si", 0.5062, 0.7581, 0.3552], ["Si", 0.7508, 0.4998, 0.352], ["Si", 0.125, 0.125, 0.3088], ["Si", 0.375, 0.375, 0.3088], ["Si", 0.125, 0.625, 0.3088], ["Si", 0.375, 0.875, 0.3088], ["Si", 0.625, 0.125, 0.3088], ["Si", 0.875, 0.375, 0.3088], ["Si", 0.625, 0.625, 0.3088], ["Si", 0.875, 0.875, 0.3088], ["Si", 0.0, 0.0, 0.2646], ["Si", 0.25, 0.25, 0.2646], ["Si", 0.0, 0.5, 0.2646], ["Si", 0.25, 0.75, 0.2646], ["Si", 0.5, 0.0, 0.2646], ["Si", 0.75, 0.25, 0.2646], ["Si", 0.5, 0.5, 0.2646], ["Si", 0.75, 0.75, 0.2646], ["Si", 0.125, 0.375, 0.2205], ["Si", 0.375, 0.125, 0.2205], ["Si", 0.125, 0.875, 0.2205], ["Si", 0.375, 0.625, 0.2205], ["Si", 0.625, 0.375, 0.2205], ["Si", 0.875, 0.125, 0.2205], ["Si", 0.625, 0.875, 0.2205], ["Si", 0.875, 0.625, 0.2205], ["Si", 0.0, 0.25, 0.1764], ["Si", 0.25, 0.0, 0.1764], ["Si", 0.0, 0.75, 0.1764], ["Si", 0.25, 0.5, 0.1764], ["Si", 0.5, 0.25, 0.1764], ["Si", 0.75, 0.0, 0.1764], ["Si", 0.5, 0.75, 0.1764], ["Si", 0.75, 0.5, 0.1764], ["Si", 0.125, 0.125, 0.1323], ["Si", 0.375, 0.375, 0.1323], ["Si", 0.125, 0.625, 0.1323], ["Si", 0.375, 0.875, 0.1323], ["Si", 0.625, 0.125, 0.1323], ["Si", 0.875, 0.375, 0.1323], ["Si", 0.625, 0.625, 0.1323], ["Si", 0.875, 0.875, 0.1323], ["Si", 0.9969, 0.0015, 0.0862], ["Si", 0.2453, 0.2576, 0.0892], ["Si", 0.0018, 0.5, 0.087], ["Si", 0.2495, 0.7503, 0.0865], ["Si", 0.4995, 0.001, 0.0883], ["Si", 0.7504, 0.249, 0.0871], ["Si", 0.4963, 0.5026, 0.089], ["Si", 0.7512, 0.7501, 0.0903], ["Si", 0.1297, 0.3822, 0.0406], ["Si", 0.3742, 0.1348, 0.048], ["Si", 0.1233, 0.8734, 0.0418], ["Si", 0.3751, 0.6247, 0.0423], ["Si", 0.6206, 0.3761, 0.0465], ["Si", 0.8719, 0.1286, 0.0396], ["Si", 0.629, 0.8745, 0.0467], ["Si", 0.875, 0.628, 0.0458], ["Si", 0.0274, 0.2317, 0.9986], ["Si", 0.2334, 0.0292, 0.006], ["Si", 0.9715, 0.7706, 0.999], ["Si", 0.2755, 0.487, 0.9937], ["Si", 0.4766, 0.2747, 0.0021], ["Si", 0.7608, 0.9791, 0.9981], ["Si", 0.5308, 0.7256, 0.0035], ["Si", 0.732, 0.5152, 0.005], ["O", 0.5869, 0.0421, 0.5863], ["O", 0.3926, 0.1325, 0.8925], ["Ga", 0.6256, 0.8583, 0.926], ["O", 0.9506, 0.7324, 0.7449], ["Ta", 0.2806, 0.6687, 0.5308], ["Ta", 0.6887, 0.6616, 0.8117], ["O", 0.601, 0.6116, 0.5856], ["O", 0.7922, 0.442, 0.9648], ["O", 0.1496, 0.7047, 0.564], ["O", 0.2934, 0.0417, 0.6638], ["Ta", 0.1276, 0.3007, 0.6114], ["Ta", 0.8992, 0.899, 0.7538], ["O", 0.244, 0.3365, 0.572], ["Ta", 0.0322, 0.315, 0.8067], ["O", 0.3389, 0.5546, 0.8616], ["O", 0.5023, 0.9179, 0.7547], ["Ta", 0.744, 0.6903, 0.5652], ["O", 0.6903, 0.9984, 0.9517], ["O", 0.5154, 0.578, 0.7849], ["Ta", 0.9172, 0.5618, 0.7335], ["O", 0.0693, 0.1944, 0.6675], ["O", 0.1059, 0.6408, 0.4472], ["Ta", 0.9567, 0.0584, 0.5562], ["O", 0.8415, 0.698, 0.8356], ["O", 0.228, 0.547, 0.9491], ["O", 0.1024, 0.575, 0.7181], ["O", 0.2853, 0.8137, 0.7208], ["O", 0.8953, 0.2146, 0.5303], ["O", 0.3119, 0.6729, 0.6393], ["Ta", 0.3629, 0.3948, 0.5243], ["Ga", 0.9475, 0.5136, 0.6276], ["O", 0.2118, 0.0067, 0.8673], ["O", 0.3749, 0.5472, 0.5645], ["O", 0.4334, 0.3429, 0.8027], ["O", 0.6186, 0.1473, 0.7655], ["O", 0.3179, 0.9837, 0.965], ["O", 0.5334, 0.386, 0.7159], ["O", 0.7076, 0.2992, 0.6102], ["Ga", 0.2987, 0.1492, 0.8418], ["O", 0.6265, 0.555, 0.8556], ["O", 0.757, 0.4861, 0.5545], ["O", 0.4975, 0.7916, 0.9582], ["Ga", 0.5059, 0.2648, 0.7573], ["O", 0.4854, 0.8427, 0.637], ["Ta", 0.4723, 0.4793, 0.8375], ["O", 0.3683, 0.9948, 0.5797], ["O", 0.6604, 0.8369, 0.5482], ["O", 0.5088, 0.3536, 0.8818], ["O", 0.754, 0.7575, 0.9143], ["O", 0.7873, 0.6968, 0.5021], ["O", 0.1028, 0.4558, 0.646], ["O", 0.3239, 0.5384, 0.7103], ["O", 0.5078, 0.1863, 0.6436], ["O", 0.6146, 0.6236, 0.451], ["O", 0.2084, 0.0394, 0.7504], ["Ta", 0.5058, 0.9206, 0.547], ["Ta", 0.3492, 0.9506, 0.907], ["Ga", 0.4458, 0.3293, 0.666], ["O", 0.5389, 0.2064, 0.9605], ["O", 0.9377, 0.2048, 0.7741], ["O", 0.8742, 0.8825, 0.9906], ["Ta", 0.2147, 0.6914, 0.6875], ["O", 0.5048, 0.3387, 0.5515], ["Ga", 0.6112, 0.4213, 0.5865], ["O", 0.6163, 0.095, 0.8534], ["O", 0.2712, 0.308, 0.661], ["O", 0.9683, 0.9995, 0.4959], ["O", 0.1296, 0.1281, 0.455], ["O", 0.3998, 0.0588, 0.806], ["O", 0.13, 0.1255, 0.9874], ["Ta", 0.872, 0.3812, 0.5256], ["O", 0.6215, 0.816, 0.8156], ["O", 0.9636, 0.0194, 0.7194], ["Ta", 0.6942, 0.1383, 0.6293], ["O", 0.7351, 0.2703, 0.9039], ["O", 0.2799, 0.775, 0.4805], ["O", 0.7394, 0.7756, 0.6246], ["O", 0.6278, 0.1424, 0.4566], ["Ga", 0.4918, 0.5507, 0.7254], ["O", 0.9962, 0.7076, 0.9523], ["Ta", 0.3339, 0.9229, 0.7686], ["O", 0.3772, 0.3773, 0.9844], ["Ta", 0.5716, 0.2059, 0.8997], ["O", 0.6304, 0.6177, 0.99], ["O", 0.7807, 0.9773, 0.7905], ["O", 0.9868, 0.2868, 0.9511], ["O", 0.5038, 0.9094, 0.8881], ["O", 0.1874, 0.2628, 0.8278], ["O", 0.1455, 0.2967, 0.7384], ["Ga", 0.2295, 0.6312, 0.8987], ["O", 0.465, 0.4578, 0.4785], ["O", 0.7643, 0.3433, 0.4782], ["O", 0.5638, 0.6718, 0.6926], ["O", 0.5019, 0.4585, 0.6337], ["O", 0.9834, 0.4633, 0.4893], ["O", 0.985, 0.9019, 0.5768], ["Ta", 0.9343, 0.2091, 0.7103], ["O", 0.2428, 0.5212, 0.5021], ["Ta", 0.1172, 0.8552, 0.8494], ["Ta", 0.645, 0.8163, 0.6721], ["O", 0.6171, 0.9985, 0.667], ["O", 0.2997, 0.2679, 0.4872], ["O", 0.8696, 0.5759, 0.6745], ["O", 0.9083, 0.5312, 0.8975], ["O", 0.0836, 0.7598, 0.6566], ["O", 0.4871, 0.9784, 0.4905], ["O", 0.0288, 0.8982, 0.8004], ["O", 0.3838, 0.2003, 0.723], ["O", 0.9934, 0.4697, 0.7853], ["Ta", 0.4445, 0.0133, 0.6342], ["O", 0.2747, 0.8254, 0.8123], ["O", 0.7589, 0.5835, 0.7612], ["O", 0.9815, 0.8746, 0.8865], ["O", 0.4198, 0.7718, 0.55], ["O", 0.2598, 0.801, 0.9016], ["O", 0.9743, 0.3842, 0.5861], ["Ta", 0.9089, 0.7099, 0.8958], ["O", 0.0932, 0.6791, 0.8647], ["O", 0.9174, 0.3771, 0.7114], ["O", 0.9494, 0.3143, 0.8597], ["O", 0.7578, 0.8481, 0.7172], ["O", 0.9125, 0.6453, 0.5884], ["O", 0.8259, 0.073, 0.5967], ["Ga", 0.4486, 0.6132, 0.6146], ["Ta", 0.2282, 0.1556, 0.706], ["Ta", 0.6105, 0.0051, 0.7993], ["O", 0.7896, 0.171, 0.6816], ["Ga", 0.0342, 0.7633, 0.6009], ["O", 0.0836, 0.1482, 0.5818], ["Ta", 0.8744, 0.3697, 0.9148], ["Ga", 0.1867, 0.4298, 0.7027]]}, "structure_after_r2scan": {"lattice_angstrom": [[10.88, 0.0, 0.0], [0.0, 10.88, 0.0], [0.0, 0.0, 30.832]], "sites_fractional": [["Si", 0.0182, 0.0285, 0.4449], ["Si", 0.2394, 0.2201, 0.4412], ["Si", 0.0286, 0.5166, 0.4389], ["Si", 0.221, 0.7336, 0.4338], ["Si", 0.5374, 0.0273, 0.4409], ["Si", 0.7245, 0.2476, 0.4386], ["Si", 0.5184, 0.5197, 0.4341], ["Si", 0.7402, 0.7036, 0.4506], ["Si", 0.1369, 0.371, 0.3987], ["Si", 0.381, 0.1172, 0.3976], ["Si", 0.1147, 0.884, 0.3972], ["Si", 0.3721, 0.6291, 0.3944], ["Si", 0.6215, 0.3776, 0.3916], ["Si", 0.8756, 0.1334, 0.4005], ["Si", 0.6437, 0.8704, 0.4044], ["Si", 0.874, 0.6149, 0.3989], ["Si", 0.0021, 0.253, 0.3542], ["Si", 0.2498, 0.9985, 0.3529], ["Si", 0.9949, 0.7494, 0.354], ["Si", 0.2521, 0.4985, 0.3519], ["Si", 0.4957, 0.2475, 0.3516], ["Si", 0.755, 0.0003, 0.3554], ["Si", 0.5067, 0.7569, 0.3549], ["Si", 0.7519, 0.5, 0.3511], ["Si", 0.125, 0.125, 0.3088], ["Si", 0.375, 0.375, 0.3088], ["Si", 0.125, 0.625, 0.3088], ["Si", 0.375, 0.875, 0.3088], ["Si", 0.625, 0.125, 0.3088], ["Si", 0.875, 0.375, 0.3088], ["Si", 0.625, 0.625, 0.3088], ["Si", 0.875, 0.875, 0.3088], ["Si", 0.0, 0.0, 0.2646], ["Si", 0.25, 0.25, 0.2646], ["Si", 0.0, 0.5, 0.2646], ["Si", 0.25, 0.75, 0.2646], ["Si", 0.5, 0.0, 0.2646], ["Si", 0.75, 0.25, 0.2646], ["Si", 0.5, 0.5, 0.2646], ["Si", 0.75, 0.75, 0.2646], ["Si", 0.125, 0.375, 0.2205], ["Si", 0.375, 0.125, 0.2205], ["Si", 0.125, 0.875, 0.2205], ["Si", 0.375, 0.625, 0.2205], ["Si", 0.625, 0.375, 0.2205], ["Si", 0.875, 0.125, 0.2205], ["Si", 0.625, 0.875, 0.2205], ["Si", 0.875, 0.625, 0.2205], ["Si", 0.0, 0.25, 0.1764], ["Si", 0.25, 0.0, 0.1764], ["Si", 0.0, 0.75, 0.1764], ["Si", 0.25, 0.5, 0.1764], ["Si", 0.5, 0.25, 0.1764], ["Si", 0.75, 0.0, 0.1764], ["Si", 0.5, 0.75, 0.1764], ["Si", 0.75, 0.5, 0.1764], ["Si", 0.125, 0.125, 0.1323], ["Si", 0.375, 0.375, 0.1323], ["Si", 0.125, 0.625, 0.1323], ["Si", 0.375, 0.875, 0.1323], ["Si", 0.625, 0.125, 0.1323], ["Si", 0.875, 0.375, 0.1323], ["Si", 0.625, 0.625, 0.1323], ["Si", 0.875, 0.875, 0.1323], ["Si", 0.9954, 0.0009, 0.0866], ["Si", 0.2477, 0.2545, 0.0892], ["Si", 0.0008, 0.4996, 0.0867], ["Si", 0.2486, 0.7497, 0.0866], ["Si", 0.5, 0.9999, 0.0882], ["Si", 0.7497, 0.2498, 0.087], ["Si", 0.4955, 0.5032, 0.0887], ["Si", 0.7511, 0.749, 0.0896], ["Si", 0.1287, 0.3775, 0.0414], ["Si", 0.3733, 0.1292, 0.0468], ["Si", 0.1192, 0.8709, 0.0425], ["Si", 0.371, 0.6232, 0.0412], ["Si", 0.6187, 0.3755, 0.0461], ["Si", 0.8691, 0.1263, 0.0394], ["Si", 0.6265, 0.8727, 0.0457], ["Si", 0.8708, 0.6235, 0.044], ["Si", 0.0282, 0.2261, 0.0003], ["Si", 0.2296, 0.0229, 0.0059], ["Si", 0.9687, 0.7683, 0.9992], ["Si", 0.2737, 0.4775, 0.9947], ["Si", 0.4766, 0.2708, 0.0026], ["Si", 0.7598, 0.9759, 0.9975], ["Si", 0.5249, 0.7268, 0.0025], ["Si", 0.7238, 0.5149, 0.0027], ["O", 0.5947, 0.0313, 0.5843], ["O", 0.4054, 0.104, 0.8947], ["Ga", 0.6339, 0.8501, 0.9244], ["O", 0.9578, 0.7173, 0.7457], ["Ta", 0.2875, 0.6626, 0.5284], ["Ta", 0.6958, 0.6434, 0.8108], ["O", 0.609, 0.6044, 0.5825], ["O", 0.7805, 0.4394, 0.9618], ["O", 0.1578, 0.6911, 0.5631], ["O", 0.3046, 0.032, 0.6617], ["Ta", 0.1385, 0.2923, 0.61], ["Ta", 0.9103, 0.8863, 0.7545], ["O", 0.2518, 0.3341, 0.5705], ["Ta", 0.0409, 0.2975, 0.8083], ["O", 0.3414, 0.529, 0.861], ["O", 0.5127, 0.9052, 0.7519], ["Ta", 0.7539, 0.6815, 0.5637], ["O", 0.6893, 0.9949, 0.9501], ["O", 0.5232, 0.5623, 0.7838], ["Ta", 0.9294, 0.5464, 0.7342], ["O", 0.0807, 0.1827, 0.6668], ["O", 0.1075, 0.6413, 0.4474], ["Ta", 0.9707, 0.0511, 0.5528], ["O", 0.8458, 0.6845, 0.8358], ["O", 0.2218, 0.5307, 0.9492], ["O", 0.1145, 0.5605, 0.7187], ["O", 0.2947, 0.7969, 0.7192], ["O", 0.9266, 0.2119, 0.5256], ["O", 0.3244, 0.6599, 0.6379], ["Ta", 0.3717, 0.387, 0.5219], ["Ga", 0.959, 0.5065, 0.627], ["O", 0.2271, 0.9785, 0.8696], ["O", 0.3849, 0.5395, 0.5611], ["O", 0.4435, 0.3298, 0.7993], ["O", 0.6278, 0.1313, 0.7657], ["O", 0.3078, 0.9658, 0.9653], ["O", 0.5464, 0.3732, 0.7134], ["O", 0.7174, 0.2869, 0.6063], ["Ga", 0.3075, 0.1212, 0.8447], ["O", 0.6316, 0.5376, 0.8549], ["O", 0.7696, 0.4796, 0.5548], ["O", 0.4923, 0.7994, 0.9567], ["Ga", 0.5199, 0.2517, 0.7549], ["O", 0.4941, 0.8318, 0.6385], ["Ta", 0.4786, 0.4607, 0.8365], ["O", 0.379, 0.9816, 0.5789], ["O", 0.6683, 0.8284, 0.5466], ["O", 0.5152, 0.3289, 0.8791], ["O", 0.7606, 0.7474, 0.9148], ["O", 0.7957, 0.6903, 0.5007], ["O", 0.1133, 0.4461, 0.6462], ["O", 0.336, 0.5218, 0.708], ["O", 0.5221, 0.1754, 0.6427], ["O", 0.6141, 0.6226, 0.453], ["O", 0.2231, 0.023, 0.7485], ["Ta", 0.5146, 0.912, 0.544], ["Ta", 0.364, 0.9193, 0.9103], ["Ga", 0.4572, 0.3191, 0.6636], ["O", 0.5438, 0.2045, 0.9613], ["O", 0.9461, 0.1932, 0.7741], ["O", 0.8723, 0.8795, 0.9881], ["Ta", 0.2258, 0.674, 0.6859], ["O", 0.5129, 0.3305, 0.5498], ["Ga", 0.6229, 0.4126, 0.5837], ["O", 0.6266, 0.0773, 0.8534], ["O", 0.2827, 0.296, 0.6593], ["O", 0.9712, 0.987, 0.4934], ["O", 0.1303, 0.1247, 0.455], ["O", 0.4091, 0.0366, 0.8066], ["O", 0.1294, 0.1214, 0.9862], ["Ta", 0.8838, 0.3748, 0.5237], ["O", 0.6288, 0.7984, 0.8118], ["O", 0.9749, 0.0082, 0.7202], ["Ta", 0.7063, 0.1271, 0.626], ["O", 0.7413, 0.255, 0.9035], ["O", 0.2814, 0.7749, 0.48], ["O", 0.7467, 0.7658, 0.6233], ["O", 0.6292, 0.1403, 0.4554], ["Ga", 0.5037, 0.5374, 0.7242], ["O", 0.9989, 0.7044, 0.9526], ["Ta", 0.3454, 0.9045, 0.7671], ["O", 0.3776, 0.3717, 0.9835], ["Ta", 0.5796, 0.1864, 0.901], ["O", 0.6234, 0.6194, 0.9868], ["O", 0.7902, 0.961, 0.791], ["O", 0.9846, 0.2854, 0.9533], ["O", 0.5149, 0.8857, 0.884], ["O", 0.1941, 0.2322, 0.8284], ["O", 0.155, 0.2806, 0.7372], ["Ga", 0.233, 0.6069, 0.8979], ["O", 0.4741, 0.4441, 0.4759], ["O", 0.767, 0.3338, 0.48], ["O", 0.5782, 0.6598, 0.6929], ["O", 0.514, 0.4476, 0.6311], ["O", 0.9881, 0.4632, 0.4877], ["O", 0.0078, 0.9005, 0.5772], ["Ta", 0.9475, 0.1956, 0.7095], ["O", 0.2543, 0.5158, 0.4986], ["Ta", 0.1306, 0.8337, 0.8486], ["Ta", 0.656, 0.8052, 0.6718], ["O", 0.632, 0.9884, 0.6642], ["O", 0.3025, 0.2591, 0.4869], ["O", 0.8829, 0.5632, 0.6751], ["O", 0.9153, 0.5217, 0.8978], ["O", 0.0941, 0.7426, 0.6555], ["O", 0.4909, 0.9736, 0.4883], ["O", 0.0431, 0.8834, 0.7994], ["O", 0.3957, 0.1878, 0.7217], ["O", 0.0067, 0.4523, 0.7852], ["Ta", 0.4568, 0.0014, 0.6328], ["O", 0.2844, 0.8046, 0.8101], ["O", 0.7697, 0.5628, 0.7615], ["O", 0.9907, 0.86, 0.8836], ["O", 0.4291, 0.7634, 0.5477], ["O", 0.2708, 0.7745, 0.9002], ["O", 0.9854, 0.3772, 0.5857], ["Ta", 0.9154, 0.6999, 0.8961], ["O", 0.0994, 0.6607, 0.8637], ["O", 0.9248, 0.3629, 0.7116], ["O", 0.956, 0.3049, 0.8604], ["O", 0.7729, 0.8392, 0.7152], ["O", 0.922, 0.6399, 0.5881], ["O", 0.8314, 0.0652, 0.5887], ["Ga", 0.4572, 0.5998, 0.6114], ["Ta", 0.2409, 0.1412, 0.705], ["Ta", 0.6181, 0.989, 0.7997], ["O", 0.8086, 0.1576, 0.6765], ["Ga", 0.0463, 0.7567, 0.5997], ["O", 0.0957, 0.1418, 0.5808], ["Ta", 0.8745, 0.3619, 0.9157], ["Ga", 0.1968, 0.415, 0.7024]]}, "definitions": "The barrier for holes is the channel's valence edge less the insulator's, and that for electrons is the insulator's conduction edge less the channel's. By our own rule, the glass's valence edge passes over one filled level for every 20 anions, which in oxides usually puts it 0.2 to 0.7 eV under the highest, and with nitrogen can put it further. Its conduction edge passes over up to as many empty levels that are spread over fewer than ten atoms.", "run_times": ["r²SCAN and HSE06 on the channel's crystal in our DFT code (8 atoms): 26 s on 16 vCPUs (Intel Xeon).", "melt, quench and vibrations of the glass with PET-MAD, 6 runs (96 atoms): 1,334 to 1,470 s each on 4 vCPUs (AMD EPYC).", "r²SCAN relaxation of the glass in our DFT code, 6 runs (96 atoms): 262 to 1,346 s each on 16 vCPUs (Intel Xeon).", "levels of the glass in our DFT code, once with HSE06 and twice with dielectric-dependent PBE0, 6 runs (96 atoms): 199 to 404 s each on 16 vCPUs (AMD EPYC).", "melt and quench of the insulator on the channel with PET-MAD, 10 runs (219 atoms): 536 to 1,409 s each on 16 vCPUs (AMD EPYC, Intel Xeon).", "r²SCAN relaxation of the stack in our DFT code, 10 runs (219 atoms): 137 to 430 s each on 16 vCPUs (AMD EPYC, Intel Xeon)."]}